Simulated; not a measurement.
{"formula": "Mg2SnO4", "space_group": "P4_122", "property": "Seebeck coefficient against doping and temperature", "of": {"carriers": "holes"}, "method": {"name": "Boltzmann equation at a constant relaxation time, on r²SCAN's bands with spin–orbit coupling", "program": "The DFT code and BoltzTraP2 26.3.1", "known_error": "In our only tests with gaps over 1 eV in r²SCAN, on three oxides and TiCoSb, whose gaps reach 2.2 eV, it fell short of all 14 measured coefficients, typically by a third. Our checks add no k-points between the lines that a note describes, so a value can occasionally be off by several times what they show, above all where many bands cross near an edge, as in a supercell."}, "notes": ["Each mass is that of one parabolic band with as many holes and the same conductivity or Seebeck coefficient.", "The values without an axis are for grains of all orientations side by side.", "While one sign of carrier conducts, the coefficient depends on how the relaxation time changes with energy, and not on its length. The second set of values has scattering in proportion to the density of states, which in doped crystals missed measurements by more, nearly always falling short, and sometimes had the wrong sign.", "Doping only moves the Fermi level in the static crystal's bands, which is crude at 10²¹ per cm³. Phonon drag and polarons are left out, and whether the crystal can be so doped or so heated isn't calculated.", "The remaining notes are on the crystal's structure and ground state.", "The gap in r²SCAN is typically 20 to 30% too narrow, by our tests."], "caution": "Some of these results are doubtful; see the notes after them.", "values": {"net_doping_per_cm3": [1e+18, 1e+19, 1e+20, 1e+21], "seebeck_coefficient_microvolt_per_K": {"300 K": [691, 493, 297, 122], "600 K": [802, 604, 406, 217], "900 K": [863, 665, 467, 272]}, "seebeck_coefficient_with_scattering_by_density_of_states_microvolt_per_K": {"300 K": [634, 436, 239, 51], "600 K": [731, 532, 334, 141], "900 K": [793, 594, 396, 201]}, "seebeck_coefficient_by_axis_microvolt_per_K": {"a": {"300 K": [686, 488, 291, 110], "600 K": [786, 588, 390, 200], "900 K": [847, 648, 450, 256]}, "c": {"300 K": [729, 531, 338, null], "600 K": [863, 665, 468, 277], "900 K": [null, null, null, null]}}, "conductivity_over_relaxation_time_1e18_per_ohm_m_s": {"300 K": [0.011, 0.11, 1.0, 8.0], "600 K": [0.0052, 0.052, 0.51, 4.5], "900 K": [0.0033, 0.033, 0.33, 3.1]}, "conductivity_over_relaxation_time_by_axis_1e18_per_ohm_m_s": {"a": {"300 K": [0.014, 0.14, 1.4, 10], "600 K": [0.0062, 0.062, 0.61, 5.2], "900 K": [0.0037, 0.037, 0.36, 3.3]}, "c": {"300 K": [0.0042, 0.042, 0.41, null], "600 K": [0.0032, 0.032, 0.32, 3.1], "900 K": [null, null, null, null]}}, "fermi_level_below_the_valence_band_top_eV": {"300 K": [-0.15, -0.09, -0.03, 0.05], "600 K": [-0.38, -0.26, -0.14, -0.01], "900 K": [-0.63, -0.45, -0.27, -0.09]}, "conductivity_mass_in_electron_masses": {"300 K": [2.6, 2.6, 2.7, 3.5], "600 K": [5.4, 5.4, 5.5, 6.3], "900 K": [8.5, 8.5, 8.5, 9.1]}, "seebeck_mass_in_electron_masses": {"300 K": [4.6, 4.6, 4.6, 4.6], "600 K": [5.5, 5.5, 5.5, 5.6], "900 K": [5.8, 5.8, 5.8, 5.9]}, "highest_power_factor_over_relaxation_time_1e10_W_per_m_K2_s": {"300 K": 13, "600 K": 21, "900 K": 23}, "doping_at_that_power_factor_per_cm3": {"300 K": 5e+20, "600 K": 1e+21, "900 K": 1e+21}, "seebeck_coefficient_at_that_power_factor_microvolt_per_K": {"300 K": 174, "600 K": 217, "900 K": 272}, "gap_of_these_bands_eV": 3.77}, "structure": {"cell": {"a": 6.113, "c": 8.635}, "sites": [["Mg", "4a", 0, 0.2326, 0], ["Mg", "4c", 0.251, 0.251, 0.375], ["Sn", "4b", 0.5, 0.2343, 0], ["O", "8d", 0.0132, 0.2532, 0.7578], ["O", "8d", 0.2552, 0.4782, 0.9905]], "relaxed_in": "r²SCAN", "starting_structure": "a calculated one from the Alexandria database"}, "ground_state": {"method": "r²SCAN", "program": "dft", "energy_above_hull_meV_per_atom": 0, "magnetic_order": "none"}, "notes_on_the_results": {"notes": ["The bands have a gap of 3.77 eV, against a gap of 3.77 eV without spin–orbit coupling.", "Within 0.3 eV of their top, the valence bands have maxima at X (2 valleys), at R (2 valleys, 0.09 eV lower), at Z (one valley, 0.10 eV lower), at Γ (one valley, shared by 5 bands of one spin, 0.14 eV lower) and further off at other points. Valleys with a barrier of under 15 meV between them count as one. Where the coupling parts the spins, a valley that is named for a point may lie beside it. Where two bands cross, the interpolation can make the crossing look like a valley.", "The sums count the calculated bands' states within 1.2 eV of the band edges, with BoltzTraP2's limit on the Fermi function's argument (fd._FD_XMAX) set to 60. For the second set, our script finds the mean squared velocity at each energy in bins of 0.005 meV, on up to eight randomly shifted k-meshes.", "BoltzTraP2 interpolated the bands from 192 k-points that symmetry leaves distinct, and misses further points near the edges by about 2 meV. The crystal's lattice planes lie up to 8.6 Å apart, so each k-point near a band edge was put on a line of 12 across the zone, at right angles to those planes. As a check, the sums were repeated with lines of half as many, and with a Fourier series that is smoother from one line to the next, each time with other random shifts. That changes the given tables of Seebeck coefficients and conductivities by 5% or less, with a coefficient's size taken as at least 86 μV/K and at most 500. Any that it changes by over 5%, or doesn't give, is null, as is an axis's coefficient wherever its conductivity is. So is any mass or power factor that rests on one, or itself changes by over 10%, or whose best doping isn't settled.", "The highest power factor is sought among the dopings of 10¹⁷ to 10²¹ per cm³ that give the coefficient the carriers' own sign, and leave the Fermi level within 0.5 eV of the gap. At 600 and 900 K it is still rising at one of those limits."]}, "run_times": {"this_property": ["r²SCAN+SOC single point with band energies, 3 runs (28 atoms, 36 k-points): from 28 s (bands at 19 k-points) to 65 s (bands at 71 k-points) on 16 vCPUs (AMD EPYC), summing to 2.2 min.", "r²SCAN+SOC single point with band energies (28 atoms, 36 k-points, bands at 124 k-points): 2.5 min on 16 vCPUs (Intel Xeon).", "BoltzTraP2, band interpolation and Boltzmann transport, 3 runs (28 atoms, 46 bands): from 49 s (192 irreducible k-points) to 54 s (129 irreducible k-points) on 4 vCPUs (Intel Xeon), summing to 2.6 min.", "BoltzTraP2, band interpolation and search for valleys (28 atoms, 46 bands, 74 irreducible k-points): 3 s on 4 vCPUs (AMD EPYC).", "Together these used 85 vCPU-minutes."]}}